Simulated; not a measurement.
{"formula": "MgCoMn3O8", "space_group": "C2/m", "property": "a calculation that gave no result", "of": {"calculation": "magnetocrystalline anisotropy", "settings": {"functional": "r2SCAN", "self-consistent": false}}, "method": {"name": "magnetocrystalline anisotropy, for the crystal as relaxed in r²SCAN+U (U = 2.3 eV on Co and 1.7 eV on Mn)", "program": "dft"}, "notes": ["The remaining notes are on the crystal's structure and ground state.", "In our tests on oxides, the gap in r²SCAN with a U missed measured ones by 0.5 eV on average, and was about as often too wide as too narrow.", "r²SCAN+U can choose the wrong magnetic order, or give one to a crystal that really has none."], "caution": "The crystal's structure or ground state is in some doubt; see the notes after the results.", "structure": {"cell": {"a": 10.136, "b": 5.748, "c": 5.691, "beta": 122.15}, "sites": [["Mg", "2a", 0, 0, 0], ["Co", "2b", 0, 0.5, 0], ["Mn", "2d", 0, 0.5, 0.5], ["Mn", "4e", 0.25, 0.25, 0], ["O", "4i", 0.2351, 0, 0.2021], ["O", "4i", 0.2796, 0, 0.807], ["O", "8j", 0.0293, 0.2644, 0.772]], "relaxed_in": "r²SCAN+U (U = 2.3 eV on Co and 1.7 eV on Mn)", "starting_structure": "a calculated one from the Materials Project"}, "ground_state": {"method": "r²SCAN+U", "program": "dft", "energy_above_hull_meV_per_atom": 126, "magnetic_order": "ferrimagnetic"}, "notes_on_the_results": {"notes": ["The anisotropy is not settled, since the spins' response to spin–orbit coupling comes out unstable. An unstable response may be the method's fault, or the calculated collinear order may be no minimum.", "The remaining notes are on the crystal's structure and ground state.", "Another structure of this formula, one from the Materials Project in space group R-3m, lies 69 meV per atom below the crystal."]}, "run_times": {"this_calculation": ["r²SCAN single point with force-theorem magnetic anisotropy, stopped by an error, 3 runs (13 atoms, 5×5×5 k-mesh, spin-polarised): 35 to 56 s each on 16 vCPUs (AMD EPYC), summing to 2.1 min."]}}